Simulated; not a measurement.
{"formula": "Ca5Ga6O14", "space_group": "Cmc2_1", "property": "point defect", "of": {"defect": "Ca on Ga's site", "site": ["Ga", "8b", 0.244, 0.097, 0.2687]}, "method": {"name": "HSE06 supercell at one k-point, with the atoms held where r²SCAN left them after a search in PBEsol, and corrected for its size", "program": "VASP 6.6.1, with our DFT code for the band gap and the permittivities, and pydefect 0.10.1 for the correction", "known_error": "This sort of defect wasn't checked systematically, but donors' levels deeper than 0.1 eV were 0.3 eV from measured ones on average, and anion vacancies' 0.5 eV; it binds localised holes less deeply than our study in r²SCAN, by up to 2 eV in the widest gaps."}, "notes": ["Only the nearest neighbours are listed, so longer bonds may be left out.", "The remaining notes are on the crystal's structure and ground state.", "The gap in r²SCAN is typically 20 to 30% too narrow, by our tests."], "caution": "Some of these results are doubtful; see the notes after them.", "values": {"host_band_gap_eV": 4.91, "stable_charges": [0, -1], "further_charges_may_be_stable": true, "transition_levels": [{"charges": "0/-1", "above_valence_band_eV": 0.97, "below_conduction_band_eV": 3.94}]}, "structure": {"cell": {"a": 11.49, "b": 11.269, "c": 10.473}, "sites": [["Ca", "4a", 0, 0.0268, 0], ["Ca", "8b", 0.1427, 0.316, 0.0452], ["Ca", "8b", 0.1586, 0.3999, 0.4974], ["Ga", "4a", 0, 0.1997, 0.3049], ["Ga", "4a", 0, 0.4997, 0.2799], ["Ga", "8b", 0.1437, 0.1453, 0.7371], ["Ga", "8b", 0.244, 0.097, 0.2687], ["O", "4a", 0, 0.1129, 0.6723], ["O", "4a", 0, 0.2005, 0.1314], ["O", "4a", 0, 0.3534, 0.3672], ["O", "4a", 0, 0.4884, 0.1082], ["O", "8b", 0.1253, 0.1245, 0.3794], ["O", "8b", 0.1263, 0.4342, 0.8665], ["O", "8b", 0.1608, 0.1494, 0.9096], ["O", "8b", 0.2138, 0.2781, 0.6626], ["O", "8b", 0.2346, 0.028, 0.654]], "relaxed_in": "r²SCAN", "starting_structure": "a calculated one from the Materials Project"}, "ground_state": {"method": "r²SCAN", "program": "our DFT code", "energy_above_hull_meV_per_atom": 2, "magnetic_order": "none"}, "notes_on_the_results": {"notes": ["Charges from +1 to −1 were calculated, in a supercell of 100 atoms whose images lie 11.3 Å apart. There, at one mean-value k-point, away from Γ, VASP relaxed nine defect structures with PBEsol, and then, with r²SCAN, the best at each charge that the defect held. A relaxation stops, often at its first step in the second functional, once it is predicted to gain under 4 meV more in the first or 8 meV in the second, and that gain is counted. One that runs out of steps may have up to 50 meV left. The size correction (after Kumagai and Oba) uses a static permittivity of 7.8 to 11.8 by axis. Of three sites it is on the one that is lowest at a charge of −1, by 0.11 and 0.22 eV in PBEsol. Its other charges were started only there, and on another site its levels may differ. Of the four sites that Ga has, only three were calculated.", "VASP then ran HSE06 on three of the defect's structures and on the perfect cell, with the atoms held. Those are the states that were stable in r²SCAN or might become so, and the hybrid hasn't tested any other charge. The valence-band top is the perfect cell's highest level, moved by r²SCAN's step from its k-point to the true top, and the gap of 4.9 eV is HSE06's by our DFT code.", "As the Fermi level rises through the gap, the defect's charge goes from 0 to −1. (0/−1) lies 0.97 eV above the valence-band top and 3.94 eV below the conduction-band bottom. No positive state was found to be stable in the gap (but no starting structure put a second hole into the first one's distortion).", "Counting from the valence-band top, the study from r²SCAN's energies, in the same gap, has (0/−1) at 1.55 eV. That study's energy at a charge of 0 isn't plain r²SCAN's, whose self-interaction tends to spread a carrier. The trapped hole's energy is taken from its orbital, as calculated in the same structure without that carrier.", "At a charge of −1, it has 4 O at 2.18 to 2.22 Å, where Ga had 4 O at 1.82 to 1.86 Å, and lies 0.3 Å off the site, and one O atom has moved 0.7 Å away from the defect's site. At a charge of 0, with one unpaired electron and 75% of the atoms' spin on one O, it has 4 O at 2.16 to 2.23 Å, where Ga had 4 O at 1.82 to 1.86 Å, and lies 0.4 Å off the site, and one O atom has moved 0.7 Å away from the defect's site.", "With self-interaction taken out, the study in r²SCAN traps a hole 1.55 eV from the valence-band top, at a charge of 0. Methods can differ by half an eV or more on such a carrier, even on one structure.", "At a charge of +1, r²SCAN's own state would be stable. It is left out, since this method can't put a further hole's energy on the same footing as the trapped first one's, so the defect may well turn positive.", "HSE06 often makes so wide a gap too narrow, by a few tenths of an eV or, in the widest, by over 2 eV, so levels may lie further from one edge or both than is given, and one just inside the true gap may be missed."]}, "run_times": {"this_property": ["Our DFT code, r²SCAN single point (50 atoms, 16 k-points): 30 s on 4 vCPUs (AMD EPYC).", "Our DFT code, HSE06 single point with band energies (50 atoms, 8 k-points, bands at 1 k-point): 5.7 min on 16 vCPUs (AMD EPYC).", "Our DFT code, r²SCAN single point with band energies (50 atoms, 32 k-points, bands at 4 k-points): 14 s on 16 vCPUs (AMD EPYC).", "Our DFT code, r²SCAN DFPT Γ-point phonons, permittivity and Born charges with their ground state (50 atoms, 16 k-points, further k-points of its own for the field's response): 5.0 min on 16 vCPUs (AMD EPYC).", "pydefect, finite-size charge corrections, 20 runs: 2 to 4 s each on 4 vCPUs, summing to 50 s.", "Its runs, timed or not, include those on the perfect crystal, and the semilocal search for the defect's structures."]}}